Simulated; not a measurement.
{"formula": "Na3ZnB5O10", "space_group": "P2_1/c", "property": "electric field gradients and quadrupole couplings", "method": {"name": "r²SCAN", "program": "dft", "known_error": "In our tests on 74 crystals, 83 quadrupole couplings of various elements lay typically 10% from the measured ones, and within 25% four times in five, though small ones can be far off."}, "notes": ["The gradients are for atoms at rest. Vzz is the tensor's principal value of largest size. A coupling is the size of eQVzz/h, for the isotope's tabulated quadrupole moment Q (Stone, IAEA, INDC(NDS)-0833, 2021). A site's number counts its element's sites in the structure's order.", "The remaining notes are on the crystal's structure and ground state.", "The gap in r²SCAN is typically 20 to 30% too narrow, by our tests."], "caution": "Some of these results are doubtful; see the notes after them.", "values": {"sites": {"Na1": {"Vzz_1e21_V_per_m2": -0.91, "asymmetry": 0.42, "isotope": "23Na", "quadrupole_coupling_size_MHz": 2.28, "highest_NQR_line_MHz": 1.17}, "Na2": {"Vzz_1e21_V_per_m2": -0.84, "asymmetry": 0.78, "isotope": "23Na", "quadrupole_coupling_size_MHz": 2.12, "highest_NQR_line_MHz": 1.16}, "Na3": {"Vzz_1e21_V_per_m2": 1.41, "asymmetry": 0.97, "isotope": "23Na", "quadrupole_coupling_size_MHz": 3.54, "highest_NQR_line_MHz": 2.03}, "Zn": {"Vzz_1e21_V_per_m2": 4.4, "asymmetry": 0.19, "isotope": "67Zn", "quadrupole_coupling_size_MHz": 13.0, "highest_NQR_line_MHz": 3.86}, "B1": {"Vzz_1e21_V_per_m2": 2.58, "asymmetry": 0.49, "Vzz_axis": "at 89° to its shortest bond (to O)", "isotope": "11B", "quadrupole_coupling_size_MHz": 2.53, "highest_NQR_line_MHz": 1.32}, "B2": {"Vzz_1e21_V_per_m2": 2.55, "asymmetry": 0.48, "Vzz_axis": "at 90° to its shortest bond (to O)", "isotope": "11B", "quadrupole_coupling_size_MHz": 2.5, "highest_NQR_line_MHz": 1.3}, "B3": {"Vzz_1e21_V_per_m2": 2.52, "asymmetry": 0.55, "Vzz_axis": "at 89° to its shortest bond (to O)", "isotope": "11B", "quadrupole_coupling_size_MHz": 2.47, "highest_NQR_line_MHz": 1.3}, "B4": {"Vzz_1e21_V_per_m2": 2.54, "asymmetry": 0.51, "Vzz_axis": "at 90° to its shortest bond (to O)", "isotope": "11B", "quadrupole_coupling_size_MHz": 2.49, "highest_NQR_line_MHz": 1.3}, "B5": {"Vzz_1e21_V_per_m2": -0.34, "asymmetry": 0.19, "Vzz_axis": "at 52° to its shortest bond (to O)", "isotope": "11B", "quadrupole_coupling_size_MHz": 0.332, "highest_NQR_line_MHz": 0.167}, "O1": {"Vzz_1e21_V_per_m2": 7.56, "asymmetry": 0.48, "isotope": "17O", "quadrupole_coupling_size_MHz": 4.68, "highest_NQR_line_MHz": 1.35}, "O2": {"Vzz_1e21_V_per_m2": -7.94, "asymmetry": 0.52, "isotope": "17O", "quadrupole_coupling_size_MHz": 4.91, "highest_NQR_line_MHz": 1.41}, "O3": {"Vzz_1e21_V_per_m2": 8.07, "asymmetry": 0.65, "isotope": "17O", "quadrupole_coupling_size_MHz": 5.0, "highest_NQR_line_MHz": 1.4}, "O4": {"Vzz_1e21_V_per_m2": 7.59, "asymmetry": 0.46, "isotope": "17O", "quadrupole_coupling_size_MHz": 4.7, "highest_NQR_line_MHz": 1.36}, "O5": {"Vzz_1e21_V_per_m2": 4.59, "asymmetry": 0.69, "isotope": "17O", "quadrupole_coupling_size_MHz": 2.84, "highest_NQR_line_MHz": 0.791}, "O6": {"Vzz_1e21_V_per_m2": 4.77, "asymmetry": 0.6, "isotope": "17O", "quadrupole_coupling_size_MHz": 2.95, "highest_NQR_line_MHz": 0.835}, "O7": {"Vzz_1e21_V_per_m2": 5.75, "asymmetry": 0.71, "isotope": "17O", "quadrupole_coupling_size_MHz": 3.56, "highest_NQR_line_MHz": 0.988}, "O8": {"Vzz_1e21_V_per_m2": 8.31, "asymmetry": 0.61, "isotope": "17O", "quadrupole_coupling_size_MHz": 5.14, "highest_NQR_line_MHz": 1.45}, "O9": {"Vzz_1e21_V_per_m2": 8.67, "asymmetry": 0.22, "isotope": "17O", "quadrupole_coupling_size_MHz": 5.37, "highest_NQR_line_MHz": 1.59}, "O10": {"Vzz_1e21_V_per_m2": 8.42, "asymmetry": 0.13, "isotope": "17O", "quadrupole_coupling_size_MHz": 5.21, "highest_NQR_line_MHz": 1.56}}}, "structure": {"cell": {"a": 6.505, "b": 18.164, "c": 7.9, "beta": 114.22}, "sites": [["Na", "4e", 0.1291, 0.0694, 0.3428], ["Na", "4e", 0.1674, 0.0803, 0.8918], ["Na", "4e", 0.2948, 0.741, 0.4201], ["Zn", "4e", 0.3566, 0.5959, 0.1978], ["B", "4e", 0.0503, 0.1952, 0.5015], ["B", "4e", 0.2956, 0.2032, 0.1698], ["B", "4e", 0.3171, 0.5768, 0.8414], ["B", "4e", 0.3274, 0.5714, 0.5357], ["B", "4e", 0.4374, 0.1658, 0.7292], ["O", "4e", 0.0863, 0.229, 0.0407], ["O", "4e", 0.126, 0.674, 0.1491], ["O", "4e", 0.1998, 0.1455, 0.6235], ["O", "4e", 0.2436, 0.5455, 0.6626], ["O", "4e", 0.2588, 0.5434, 0.9652], ["O", "4e", 0.2603, 0.5402, 0.3683], ["O", "4e", 0.3301, 0.1304, 0.1953], ["O", "4e", 0.4319, 0.6425, 0.8751], ["O", "4e", 0.4607, 0.2455, 0.7586], ["O", "4e", 0.477, 0.6298, 0.5881]], "relaxed_in": "r²SCAN", "starting_structure": "a calculated one from the Materials Project"}, "ground_state": {"method": "r²SCAN", "program": "dft", "energy_above_hull_meV_per_atom": 0, "magnetic_order": "none"}, "notes_on_the_results": {"notes": ["By Löwdin's projections, B1's p orbital along the axis of Vzz holds 0.56 electrons, and the two across it 0.63 each on average; B2's p orbital along the axis of Vzz holds 0.55 electrons, and the two across it 0.62 each on average; B4's p orbital along the axis of Vzz holds 0.55 electrons, and the two across it 0.63 each on average. These counts move charge from anions to cations, so they compare only between sites with like neighbours, and to about 0.03 electron. In our tests an imbalance of under 0.2 electron followed the gradient poorly.", "Where the asymmetry is near 1, Vzz's sign and axis say little."]}, "run_times": {"this_property": ["r²SCAN single point with electric field gradients (76 atoms, 60 k-points): 40 s on 16 vCPUs (AMD EPYC).", "r²SCAN single point (76 atoms, 60 k-points): 78 s on 16 vCPUs (AMD EPYC).", "Together these used 31 vCPU-minutes."]}}